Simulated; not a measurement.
{"formula": "Ca4Zn3Ga5", "space_group": "Pm", "property": "orbital make-up of the electronic states", "method": {"name": "r²SCAN, with Löwdin's projections of the states", "program": "our DFT code", "known_error": "In our tests on 61 crystals, our DFT code and VASP agreed within 0.05 eV on a centre and 1 point on a share nine times in ten, but another choice of orbitals often changes a share by 10 to 60% of itself, and typically moves a centre by 0.1 eV, or by 0.3 for an early metal's d and 0.7 for a metal's p."}, "notes": ["Our DFT code projects the states on free atoms' orbitals, made orthogonal by Löwdin's method, and our own script averages over energy, so counts and shares are approximate.", "A shell's centre is the mean energy of the middle 80% of its filled states, over all its element's atoms, and its marks are the means around their 10% and 90% points. Its count includes its share of the bonds, so a formally empty shell has one too.", "In our tests against measurement (in arXiv:1505.05245 and arXiv:2007.11150), r²SCAN put the d states of Zn and Cd 1.6 to 3.2 eV too high.", "Energies are from the Fermi level, and states are counted down to −17 eV. A shell may have gaps between its marks, so its centre is a mean and needn't be a level. Weight in a distant band can pull a mark far out, and the centre too.", "Densities of states are of both spins, and are converged to about 5%, except beside narrow peaks and in dips. Those at the Fermi level are averaged over about 0.1 eV, so beside a steep edge they take in its tail.", "The rest of the states lies in shells that aren't named, such as most elements' outer s, or in no orbital, as between the atoms. Most metals' empty p shells aren't projected on, so their neighbours' counts and shares take in part of that weight.", "The empty d shell of Ca is projected on for the shares, and not for the counts.", "The d shell of Ca is wide enough to take in part of the neighbours' states, so its weight at the Fermi level can be too high."], "values": {"filled_shells": {"Zn 3d": {"electrons_per_atom": 10.0, "centre_eV": -7.36, "lower_mark_eV": -7.6, "upper_mark_eV": -7.1}, "Ga 4s": {"electrons_per_atom": 1.4, "centre_eV": -6.33, "lower_mark_eV": -8.7, "upper_mark_eV": -2.6}, "Ga 4p": {"electrons_per_atom": 3.1, "centre_eV": -2.23, "lower_mark_eV": -6.1, "upper_mark_eV": -0.4}}, "states_at_the_fermi_level_per_eV_per_atom": 0.34, "mean_states_per_eV_per_atom_in_ranges_from_the_fermi_level": {"−1.5 to 0 eV": 0.46, "−0.3 to 0 eV": 0.42, "0 to 0.3 eV": 0.33, "0 to 1.5 eV": 0.36}, "shares_at_the_fermi_level_percent": {"Ga 4p": 52, "Ca 3d": 33, "Ga 4s": 3, "Zn 3d": 1, "the rest": 11}, "states_at_the_fermi_level_per_eV_per_atom_of_its_element": {"Ca 3d": 0.33, "Zn 3d": 0.012, "Ga 4s": 0.025, "Ga 4p": 0.42}}, "structure": {"cell": {"a": 7.291, "b": 4.445, "c": 7.671, "beta": 89.99}, "sites": [["Ca", "1a", 0, 0, 0], ["Ca", "1a", 0.494, 0, 0.0869], ["Ca", "1b", 0.0008, 0.5, 0.5881], ["Ca", "1b", 0.4958, 0.5, 0.5017], ["Zn", "1a", 0.1904, 0, 0.3788], ["Zn", "1a", 0.6872, 0, 0.713], ["Zn", "1b", 0.3082, 0.5, 0.8773], ["Ga", "1a", 0.3, 0, 0.7059], ["Ga", "1a", 0.8006, 0, 0.3872], ["Ga", "1b", 0.193, 0.5, 0.2062], ["Ga", "1b", 0.6902, 0.5, 0.8791], ["Ga", "1b", 0.8086, 0.5, 0.2069]], "relaxed_in": "r²SCAN", "starting_structure": "a guess, made by putting other elements into another crystal's structure, and relaxing or resizing it with learned potentials"}, "ground_state": {"method": "r²SCAN", "program": "our DFT code", "energy_above_hull_meV_per_atom": 2, "magnetic_order": "none"}, "notes_on_the_results": {"notes": ["Within 1.5 eV of the Fermi level the density of states, per eV and atom and averaged over about 0.1 eV, is highest (0.55) at +1.35 eV. Within 1.5 eV of the Fermi level it is lowest (0.23) at +0.55 eV."]}, "run_times": {"this_property": ["Our DFT code, r²SCAN single point with density of states, 2 runs (12 atoms, 200 k-points, 1,215-point k-mesh for the density of states): 87 to 89 s each on 16 vCPUs (AMD EPYC).", "Of these, the runs added for the analysis of the shells (methods run: r²SCAN) used 23 vCPU-minutes.", "Of these, the runs added for the analysis of the Fermi level (methods run: r²SCAN) used 24 vCPU-minutes.", "A calculation may also rest on runs that weren't added for it."]}}